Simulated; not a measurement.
{"formula": "La5Ag2Au5", "space_group": "C2/m", "property": "Bader charges", "method": {"name": "r²SCAN, with Bader's analysis of the density", "program": "our DFT code", "known_error": "In our tests on over 100 crystals, our DFT code's and VASP's mean charges of an element differed by 0.01 e in the median, and by about 0.3 e at most, in perchlorates, where our DFT code's match a calculation with all the electrons."}, "notes": ["Sites are numbered by element in the order of the structure's list, and are given only where an element's atoms differ by 0.05 e or more.", "A Bader charge is not an oxidation state: in a salt it's usually smaller, and in an alloy it also counts how the atoms share the space.", "Our own script averages the atoms' charges, and gives any maximum of the density on a bond between two like atoms of a non-metal or metalloid to those atoms.", "Electrons between the atoms, as in an electride, count as an atom's unless the density has a maximum there.", "The values leave out spin–orbit coupling."], "values": {"mean_charges_e": {"La": 1.53, "Ag": -0.6, "Au": -1.29}, "charges_of_unlike_sites_e": {"Au1": -1.17, "Au2": -1.14, "Au3": -1.5}, "mean_basin_volumes_Å3": {"La": 23.3, "Ag": 22.9, "Au": 30.6}}, "structure": {"cell": {"a": 16.669, "b": 4.329, "c": 11.71, "beta": 131.72}, "sites": [["La", "2a", 0, 0, 0], ["La", "4i", 0.0934, 0, 0.4082], ["La", "4i", 0.1984, 0, 0.8176], ["Ag", "4i", 0.36, 0, 0.7374], ["Au", "2d", 0, 0.5, 0.5], ["Au", "4i", 0.2685, 0, 0.3394], ["Au", "4i", 0.4251, 0, 0.1416]], "relaxed_in": "r²SCAN", "starting_structure": "a calculated one from the Alexandria database"}, "ground_state": {"method": "r²SCAN", "program": "our DFT code", "energy_above_hull_meV_per_atom": 66, "magnetic_order": "none"}, "run_times": {"this_property": ["Our DFT code, r²SCAN single point with Bader charges (12 atoms, 300 k-points): 21 s on 16 vCPUs (AMD EPYC)."]}}